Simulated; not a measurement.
{"formula": "Cs3MgH5", "space_group": "I4/mcm", "property": "orbital make-up of the electronic states", "method": {"name": "r²SCAN, with Löwdin's projections of the states", "program": "our DFT code", "known_error": "In our tests on 61 crystals, our DFT code and VASP agreed within 0.05 eV on a centre and 1 point on a share nine times in ten, but another choice of orbitals often changes a share by 10 to 60% of itself, and typically moves a centre by 0.1 eV, or by 0.3 for an early metal's d and 0.7 for a metal's p."}, "notes": ["Our DFT code projects the states on free atoms' orbitals, made orthogonal by Löwdin's method, and our own script averages over energy, so counts and shares are approximate.", "A shell's centre is the mean energy of the middle 80% of its filled states, over all its element's atoms, and its marks are the means around their 10% and 90% points. Its count includes its share of the bonds, so a formally empty shell has one too.", "Energies are from the valence-band top, and states are counted down to −12 eV, or −17 for Cs 5p. A shell may have gaps between its marks, so its centre is a mean and needn't be a level. Weight in a distant band can pull a mark far out, and the centre too.", "The shares of the highest filled and the lowest empty state are means over any states that are degenerate with them. Those within 0.3 eV can differ, since a flatter band nearby can outweigh that state.", "The empty d shell of Cs isn't projected on, so the other atoms' shares take in part of that weight.", "These states are calculated without spin–orbit coupling, which would split Cs 5p.", "The remaining notes are on the crystal's structure and ground state.", "The gap in r²SCAN is typically 20 to 30% too narrow, by our tests."], "caution": "Some of these results are doubtful; see the notes after them.", "structure": {"cell": {"a": 8.327, "c": 12.77}, "sites": [["Cs", "4a", 0, 0, 0.25], ["Cs", "8h", 0.1792, 0.6792, 0], ["Mg", "4b", 0, 0.5, 0.25], ["H", "4c", 0, 0, 0], ["H", "16l", 0.1256, 0.6256, 0.3373]], "relaxed_in": "r²SCAN", "starting_structure": "a measured one, of the deuterated compound, from the Crystallography Open Database"}, "values": {"filled_shells": {"Cs 5p": {"electrons_per_atom": 6.0, "centre_eV": -8.63, "lower_mark_eV": -9.0, "upper_mark_eV": -8.3}, "H 1s": {"electrons_per_atom": 1.6, "centre_eV": -1.73, "lower_mark_eV": -3.4, "upper_mark_eV": -0.6}}, "shares_within_0.3_eV_of_the_valence_band_top_percent": {"H 1s": 86, "the rest": 14}, "shares_within_0.3_eV_of_the_conduction_band_bottom_percent": {"H 1s": 3, "the rest": 97}, "shares_of_the_highest_filled_state_percent": {"H 1s": 92, "the rest": 8}, "shares_of_the_lowest_empty_state_percent": {"the rest": 100}}, "ground_state": {"method": "r²SCAN", "program": "our DFT code", "energy_above_hull_meV_per_atom": 0, "magnetic_order": "none"}, "notes_on_the_results": {"notes": ["The highest energy at which Cs 5p holds most of the states is −8.19 eV, and the next band begins 4.15 eV above that.", "The rest of the states lies in shells that aren't named, such as most elements' outer s, or in no orbital, as between the atoms. At the conduction-band bottom it is so large that the named shells are a poor description. Most metals' empty p shells aren't projected on, so their neighbours' counts and shares take in part of that weight."]}, "run_times": {"this_property": ["Our DFT code, r²SCAN single point with density of states (18 atoms, 4×4×4 k-mesh, 9×9×9 k-mesh for the density of states): 17 s on 16 vCPUs (AMD EPYC)."]}}